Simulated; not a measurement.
{"formula": "Ba3MgTa2O9", "space_group": "P-3m1", "property": "the electronic and static permittivities, Born charges and optical vibrations at Γ", "method": {"name": "the dielectric response, starting from the crystal as relaxed in BLYP", "program": "our DFT code", "run_in": "BLYP", "as_run": ["Our DFT code calculated the response to a field and the vibrations at Γ by perturbation theory in BLYP, for the relaxed crystal."], "by_quantity": ["birefringence: BLYP, of the electrons alone, at long wavelengths; in size", "refractive index: BLYP, of the electrons alone, at long wavelengths"], "in_general": "Perturbation theory gives the electronic permittivity and, except in most magnets, the Born charges. Where it can't take the ground state's functional, another stands in. Harmonic vibrations give the ions' part. Against measurements, r²SCAN's electronic permittivity was typically 5% off (HSE06's 2%), at worst 31% high or 66% low, and the top frequency 3%. Across 120 crystals, r²SCAN's static permittivity was typically 4% off below 20, and 21% above. Our DFT code gives the electrons' response and force constants. A repeat uses VASP. Our own scripts take slopes where runs give only forces or Berry phases, impose symmetry and sum rules, find the modes, and apply Gonze and Lee's formulas."}, "notes": ["Our DFT code calculated the response to a field and the vibrations at Γ by perturbation theory in BLYP, for the relaxed crystal."], "values": {"electronic_permittivity": 4.43, "static_permittivity": 40.5, "refractive_index": 2.105, "birefringence": 0.029, "lowest_optical_vibration_at_Γ_in_cm⁻¹": 88, "highest_vibration_at_Γ_without_the_longitudinal_shift_in_cm⁻¹": 754, "highest_vibration_at_Γ_with_the_longitudinal_shift_in_cm⁻¹": 756}, "structure": {"cell": {"a": 5.887, "c": 7.231}, "sites": [["Ba", "1a", 0, 0, 0], ["Ba", "2d", "1/3", "2/3", 0.3354], ["Mg", "1b", 0, 0, 0.5], ["Ta", "2d", "1/3", "2/3", 0.8229], ["O", "3e", 0.5, 0, 0], ["O", "6i", 0.1726, 0.8274, 0.6758]], "relaxed_in": "BLYP", "starting_structure": "a measured one from the Crystallography Open Database"}, "notes_on_the_results": {"notes": ["Electronic permittivity ε∞, with the ions held: 4.47 in the plane of a and b and 4.35 along c, with a mean of 4.43. Well below the gap and above the vibrations, the mean gives a refractive index of 2.105, and the birefringence is 0.029, with the lower index for a field along c.", "Born charges in e, as means over directions: Ba1 +2.72 (principal values +2.09, +3.04 and +3.04), Ba2 +2.78, Mg +2.84, Ta +6.30, O1 −2.88 (principal values −4.99, −1.85 and −1.79), O2 −2.52 (principal values −3.57, −2.00 and −1.98).", "Static permittivity, with the ions free and the cell held: 45.8 in the plane of a and b and 29.9 along c, with a mean of 40.5. Of the 36.1 that the ions add to the mean, 14.7 comes from the vibration at 179 cm⁻¹ (kinetic energy 68% O and 29% Ta), 8.96 from that at 115 cm⁻¹ (63% Ba, 22% O and 15% Ta) and 4.24 from that at 239 cm⁻¹ (45% O, 41% Mg and 13% Ta). The lowest vibration that adds 0.1 or more is at 99 cm⁻¹ (89% Ba), and adds 0.75. The polar vibrations' mean frequency, weighted by what each adds and taken over inverse squares, is 147 cm⁻¹.", "Optical vibrations at Γ, without the longitudinal shift, run from 88 to 754 cm⁻¹, and number 42. The lowest one's kinetic energy is 92% Ba, and the highest one's 100% O. With the field that a long polar wave brings, the highest frequency in any direction is 756 cm⁻¹."]}, "run_times": {"this_calculation": ["Our DFT code, BLYP DFPT Γ-point phonons, permittivity and Born charges with their ground state (15 atoms, 4×4×4 k-mesh, 4×4×4 k-mesh for the field's response in a reduced basis): 2.5 min on 16 vCPUs (AMD EPYC)."]}}